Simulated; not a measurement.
{"formula": "Eu8In3", "space_group": "P-1", "property": "surface energy and work function", "of": {"face": "(0 0 1)", "terminations": ["2 Eu, with Eu at 0.29 Å beneath it as cut", "3 Eu, with In at 0.73 Å beneath it as cut"]}, "method": {"name": "r²SCAN on a slab", "program": "dft", "known_error": "In our r²SCAN tests on four faces of Fe and Ni, work functions were 0.25 to 1.0 eV too low, and Fe's mean surface energy matched measurement; other magnets' are untested."}, "notes": ["The slab was started in the crystal's magnetic order, and no other was tried at the face.", "The surface stress is rough: in our test on one face of a metal, it went from 0.8 to 1.9 N/m with the mesh and the thickness.", "The moments are sizes, for each element's outermost atoms, however deep those lie. Each is within a sphere whose radius is about 0.4 of its atom's shortest bond, so a change in that bond at the face changes the value by that alone.", "The cut breaks 21.7 Eu–Eu (3.59 to 4.30 Å) and 9.6 Eu–In (3.30 to 3.68 Å) bonds per nm², for the two new faces together.", "The slab's two sides differ, so its energy and stress are their means, and any pair of numbers is in the order of the terminations.", "The slab is bare and stoichiometric. A learned potential (PET-OMat) chose its cut and starting positions, from which r²SCAN relaxed it, with its middle held. A reconstruction may have been missed, and no other thickness was tried.", "The remaining notes are on the crystal's structure and ground state.", "r²SCAN puts Eu's filled 4f levels too high, which narrows the gap of a compound of divalent Eu or closes it, and its volume can be 5% too small.", "r²SCAN can choose the wrong magnetic order in a metal."], "caution": "The crystal's structure or ground state is in some doubt; see the notes after the results.", "values": {"mean_surface_energy_J_per_m2": 0.6, "work_function_eV": [2.51, 2.47], "mean_tensile_surface_stress_averaged_over_directions_N_per_m": 0.5, "outer_atoms_move_out_from_slab_middle_A": [{"Eu": 0.03}, {"Eu": 0.01}], "moment_within_spheres_of_topmost_atoms_μB": [{"Eu": 7.13}, {"Eu": 6.94}], "their_moment_within_spheres_in_the_crystal_μB": [{"Eu": 6.98}, {"Eu": 6.91}]}, "structure": {"cell": {"a": 9.758, "b": 9.796, "c": 9.919, "alpha": 98.97, "beta": 100.77, "gamma": 119.85}, "sites": [["Eu", "2i", 0.0417, 0.708, 0.1517], ["Eu", "2i", 0.0277, 0.6994, 0.7964], ["Eu", "2i", 0.1681, 0.1211, 0.3885], ["Eu", "2i", 0.1998, 0.4978, 0.6136], ["Eu", "2i", 0.2677, 0.1579, 0.7976], ["Eu", "2i", 0.3839, 0.3953, 0.1458], ["Eu", "2i", 0.4242, 0.7688, 0.3932], ["Eu", "2i", 0.4673, 0.0618, 0.1717], ["In", "1a", 0, 0, 0], ["In", "1h", 0.5, 0.5, 0.5], ["In", "2i", 0.1783, 0.8403, 0.5327], ["In", "2i", 0.3243, 0.6576, 1.0012]], "relaxed_in": "r²SCAN", "starting_structure": "a calculated one from the Materials Project", "slab": {"atoms": 44, "thickness_A": 18.6, "surface_cell": {"a": 9.76, "b": 9.8, "gamma": 60.1}}}, "ground_state": {"method": "r²SCAN", "program": "dft", "energy_above_hull_meV_per_atom": 0, "magnetic_order": "ferromagnetic", "kind_of_order_is_decided_in_this_method": false}, "notes_on_the_results": {"notes": ["Another cut of this face gives 0.61 J/m², as the mean of its two sides.", "The remaining notes are on the crystal's structure and ground state.", "The magnetic order is undecided, since the lowest states are too close to rank with confidence."]}, "run_times": {"this_property": ["The learned potential PET-OMat, first guess at the structure, which DFT may not use (22 atoms): 12 s on 4 vCPUs (AMD EPYC).", "The learned potential PET-OMat, screening and relaxations of candidate slabs, 3 runs (at most 96 atoms): from 92 s (1 face) to 5.1 min (14 faces) on 16 vCPUs, summing to 9.1 min.", "r²SCAN relaxation in a fixed cell, 4 runs (44 atoms, 16 k-points, spin-polarised, cell with vacuum): from 14 min (5 steps) to 31 min (15 steps) on 16 vCPUs (Intel Xeon), summing to 84 min.", "r²SCAN relaxation in a fixed cell, 2 runs (88 atoms, 8 k-points, spin-polarised, cell with vacuum): 18 min (9 steps) and 41 min (12 steps) on 32 vCPUs.", "r²SCAN single point, 6 runs (spin-polarised): from 4.2 min (22 atoms, 288 k-points) to 12 min (44 atoms, 36 k-points, cell with vacuum) on 16 vCPUs (Intel Xeon), summing to 49 min.", "r²SCAN single point, 4 runs (spin-polarised, cell with vacuum): from 11 min (44 atoms, 36 k-points) to 53 min (88 atoms, 18 k-points) on 32 vCPUs (Intel Xeon), summing to 90 min.", "Together these used 117 vCPU-hours.", "These runs were for 6 cuts of its faces together."]}}